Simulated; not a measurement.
{"formula": "CaAs2O6", "space_group": "P-31m", "property": "orbital make-up of the electronic states", "method": {"name": "r²SCAN, with Löwdin's projections of the states", "program": "our DFT code", "known_error": "In our tests on 61 crystals, our DFT code and VASP agreed within 0.05 eV on a centre and 1 point on a share nine times in ten, but another choice of orbitals often changes a share by 10 to 60% of itself, and typically moves a centre by 0.1 eV, or by 0.3 for an early metal's d and 0.7 for a metal's p."}, "notes": ["Our DFT code projects the states on free atoms' orbitals, made orthogonal by Löwdin's method, and our own script averages over energy, so counts and shares are approximate.", "A shell's centre is the mean energy of the middle 80% of its filled states, over all its element's atoms, and its marks are the means around their 10% and 90% points. Its count includes its share of the bonds, so a formally empty shell has one too.", "What a shell has below the lowest energy that is counted, as in the 2s bands of N, O and F, is left out, so its count can be short.", "Energies are from the valence-band top, and states are counted down to −12 eV, or −17 for As 4s. A shell may have gaps between its marks, so its centre is a mean and needn't be a level. Weight in a distant band can pull a mark far out, and the centre too.", "The shares of the highest filled and the lowest empty state are means over any states that are degenerate with them. Those within 0.3 eV can differ, since a flatter band nearby can outweigh that state.", "The empty d shell of Ca is projected on for the shares, and not for the counts.", "The d shell of Ca is wide enough to take in part of the neighbours' states, so its weight in the filled states can be too high.", "The remaining notes are on the crystal's structure and ground state.", "The gap in r²SCAN is typically 20 to 30% too narrow, by our tests."], "caution": "Some of these results are doubtful; see the notes after them.", "structure": {"cell": {"a": 4.841, "c": 5.097}, "sites": [["Ca", "1a", 0, 0, 0], ["As", "2d", "1/3", "2/3", 0.5], ["O", "6k", 0.3769, 0, 0.2981]], "relaxed_in": "r²SCAN", "starting_structure": "a calculated one from the Materials Project"}, "values": {"filled_shells": {"As 4s": {"electrons_per_atom": 0.7, "centre_eV": -9.07, "lower_mark_eV": -10.9, "upper_mark_eV": -7.1}, "As 4p": {"electrons_per_atom": 1.2, "centre_eV": -4.96, "lower_mark_eV": -6.4, "upper_mark_eV": -2.9}, "O 2p": {"electrons_per_atom": 5.0, "centre_eV": -2.18, "lower_mark_eV": -6.1, "upper_mark_eV": -0.2}}, "shares_within_0.3_eV_of_the_valence_band_top_percent": {"O 2p": 97, "Ca 3d": 1, "the rest": 1}, "shares_within_0.3_eV_of_the_conduction_band_bottom_percent": {"As 4s": 32, "O 2p": 28, "Ca 3d": 1, "the rest": 40}, "shares_of_the_highest_filled_state_percent": {"O 2p": 99, "the rest": 1}, "shares_of_the_lowest_empty_state_percent": {"As 4s": 31, "O 2p": 24, "the rest": 45}}, "ground_state": {"method": "r²SCAN", "program": "our DFT code", "energy_above_hull_meV_per_atom": 0, "magnetic_order": "none"}, "notes_on_the_results": {"notes": ["The rest of the states lies in shells that aren't named, such as most elements' outer s, or in no orbital, as between the atoms. At the conduction-band bottom it is so large that the named shells are a poor description. Most metals' empty p shells aren't projected on, so their neighbours' counts and shares take in part of that weight."]}, "run_times": {"this_property": ["Our DFT code, r²SCAN single point with density of states, 2 runs (9 atoms, 180 k-points, 1,859-point k-mesh for the density of states): 9 to 11 s each on 16 vCPUs (AMD EPYC).", "Of these, the runs added for the analysis of the shells used 2.4 vCPU-minutes.", "Of these, the runs added for the analysis of the band edges used 2.9 vCPU-minutes."]}}